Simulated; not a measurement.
{"formula": "Li2NpTiS4", "space_group": "P2/m", "property": "refractive index and optical absorption", "method": {"name": "r²SCAN by independent particles, moved to HSE06's gap, without excitons, local fields, phonons or spin–orbit coupling", "program": "dft", "known_error": "We have no test on magnets, and in our tests on 54 other crystals with direct gaps over 1.2 eV, it missed the refractive index measured below the gap by 3% on average."}, "notes": ["In a magnet one shift for all transitions is crude, and those within an ion's own shell, which colour many such crystals, are missing. With Np, spin–orbit coupling could lower the edge by anything from almost nothing to about 1.2 eV, and no value from this spectrum is corrected for that. If p, d or f levels of Np form a band edge, spin–orbit coupling mixes them, which can brighten a weak or forbidden transition, though not one that parity forbids, and can shrink the spread between polarisations. r²SCAN misplaces the f levels of Np, so the transitions from or to them are unreliable.", "Spin–orbit coupling, which is left out, splits a partly filled f shell, and may change the gap and this spectrum markedly.", "HSE06 can hold up moments and open a false gap in a compound that is really a metal, as many with one d electron or a mixed valence are.", "The onsets share the error of HSE06's gap. We have no test on such magnets, and in our tests on four magnetic dioxides of actinides HSE06 missed the measured gap by 0.3 eV on average.", "The remaining notes are on the crystal's structure and ground state.", "A partly filled 5f shell has several states in r²SCAN, and a calculation can end in one that is up to 0.1 eV per atom above the lowest, with another gap and another ranking of the magnetic orders.", "The ground state's moments on neptunium are the spins alone, without the orbital moments that spin–orbit coupling brings. The real moments on neptunium, and their order, may be quite different, or they may vanish.", "r²SCAN puts the filled 5f levels of neptunium too high and the empty ones too low, so the real gap may be much wider than r²SCAN's.", "The ground state's two gaps alone don't show whether spin–orbit coupling has inverted the bands.", "r²SCAN can choose the wrong magnetic order, or give one to a crystal that really has none."], "caution": "Some of these results are doubtful; see the notes after them.", "structure": {"cell": {"a": 6.436, "b": 3.791, "c": 6.534, "beta": 109.14}, "sites": [["Li", "1a", 0, 0, 0], ["Li", "1e", 0.5, 0.5, 0], ["Np", "1f", 0, 0.5, 0.5], ["Ti", "1g", 0.5, 0, 0.5], ["S", "2m", 0.2641, 0, 0.7544], ["S", "2n", 0.2739, 0.5, 0.2654]], "relaxed_in": "r²SCAN", "starting_structure": "a calculated one from the Alexandria database"}, "values": {"refractive_index_at_long_wavelengths": 4.16, "electronic_permittivity": 17.3, "refractive_index_at_589_nm": 2.14, "refractive_index_at_589_nm_by_polarisation": {"along b": 1.91, "along a": 1.89, "perpendicular to the ab plane": 2.58}, "birefringence_at_long_wavelengths": 2.766, "birefringence_at_589_nm": 0.693, "abbe_number": null, "onset_of_direct_absorption_at_1_per_μm_eV": 0.46, "onset_above_band_gap_eV": 0.3, "onset_of_direct_absorption_at_10_per_μm_eV": 0.52, "direct_absorption_at_589_nm_per_μm": 5.9, "efficiency_of_an_ideal_solar_cell_0.5_μm_thick_by_direct_absorption_percent": 0.7}, "ground_state": {"method": "r²SCAN", "program": "dft", "energy_above_hull_meV_per_atom": 66, "magnetic_order": "antiferromagnetic", "kind_of_order_is_decided_in_this_method": false}, "notes_on_the_results": {"notes": ["Every transition is moved up by 0.18 eV, which makes the least direct gap 0.46 eV, as in HSE06. The band gap in HSE06 is 0.16 eV, and without phonons nothing is absorbed between the two.", "The transition across r²SCAN's least direct gap is weak: its Kane energy 2|p|²/m is 0.37 eV, as a mean over polarisations. No transition at that point up to 3.0 eV higher has a mean Kane energy of 1 eV. But absorption is strong just above that gap, so the transition across the least direct gap doesn't describe the edge.", "Some polarisation reaches 1 per μm at 0.46 eV, and at 1.05 eV all of them do, a spread of 0.59 eV. The first polarisation lies along a and the last perpendicular to the ab plane, 88° apart.", "Up to 7 eV, the mean ε₂, smoothed by 0.1 eV, has peaks of 17 at 0.8 eV, 5.9 at 1.6 eV and 6.5 at 4.6 eV.", "Light of 589 nm lies above the direct gap, so the index there is the real part of a complex one, which we haven't tested and which can change fast with the wavelength. The mean index rises by 0.8865 from 656 to 486 nm, for an Abbe number of 1.3, which doesn't count, since the crystal absorbs at or near those wavelengths.", "Sunlight (AM1.5G) offers 69.0 mA/cm² above the band gap of 0.16 eV, of which a film 500 nm thick on a mirror, with no reflection at its front, absorbs 66.7 by direct transitions. With only the radiative loss of a perfect absorber with that gap, a film's efficiency would be 0.7%.", "The remaining notes are on the crystal's structure and ground state.", "The magnetic order is undecided, since the lowest states are too close to rank with confidence."]}, "run_times": {"this_property": ["HSE06 single point with band energies, 7 runs (16 atoms, 30 k-points, spin-polarised): from 4.8 min (bands at 9 k-points) to 59 min (bands at 17 k-points) on 16 vCPUs, summing to 4.8 h.", "PBEsol+U single point, 2 runs (16 atoms, 8 k-points, spin-polarised): 16 to 87 s each on 4 vCPUs (Intel Xeon).", "PBEsol+U search for the lowest filling of the orbitals (16 atoms, 8 k-points, spin-polarised, light settings): 6.1 min on 4 vCPUs (Intel Xeon).", "r²SCAN single point with independent-particle optics, 2 runs (16 atoms, 320 k-points, spin-polarised): 1.8 min (1 k-point for the optics, 54 empty bands) and 23 min (94 empty bands, k·p interpolation between the k-points) on 16 vCPUs (Intel Xeon).", "Together these used 85 vCPU-hours."]}}